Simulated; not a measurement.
{"formula": "RbAlF4", "space_group": "Pmmn", "property": "spin–orbit splittings at the band edges", "method": {"name": "r²SCAN with spin–orbit coupling", "program": "dft", "known_error": "In our tests on 11 semiconductors with no atom heavier than tellurium, r²SCAN's split-off energies were typically 5% under the measured ones (in Carrier and Wei, arXiv:cond-mat/0403409), while its gaps are usually too narrow, and its spin splittings have had only one test against measurement (Sakano et al., arXiv:1205.3005)."}, "notes": ["The bands, and so the gap, were made self-consistent with spin–orbit coupling, with no atom moved.", "The crystal has an inversion, which with time reversal keeps every level twofold, so no band's spins are split.", "Coordinates of k are in the reciprocal axes of the conventional cell.", "The remaining notes are on the crystal's structure and ground state.", "The gap of a halide in r²SCAN is typically 25 to 35% too narrow, by our tests."], "values": {"r²SCAN_gap_without_the_coupling_eV": 8.24, "r²SCAN_gap_with_the_coupling_eV": 8.24, "valence_top_at": "zone-boundary point k = (0, 0, 0.5)", "conduction_bottom_at": "Γ", "valence_spin_splitting_meV": 0, "valence_spin_splitting_coefficient_α_eV_Å": 0, "conduction_spin_splitting_meV": 0, "conduction_spin_splitting_coefficient_α_eV_Å": 0}, "structure": {"origin_choice": 2, "cell": {"a": 7.226, "b": 7.237, "c": 6.257}, "sites": [["Rb", "2a", 0.25, 0.25, 0.4868], ["Rb", "2b", 0.25, 0.75, 0.4623], ["Al", "4c", 0, 0, 0], ["F", "4e", 0.25, 0.0404, 0.032], ["F", "4f", 0.5391, 0.25, -0.0232], ["F", "8g", 0.0239, -0.0125, 0.7205]], "relaxed_in": "r²SCAN", "starting_structure": "a measured one from the Crystallography Open Database"}, "ground_state": {"method": "r²SCAN", "program": "dft", "energy_above_hull_meV_per_atom": 0, "magnetic_order": "none"}, "notes_on_the_results": {"notes": ["Without the coupling, neither edge is a threefold level that lies clear of the other bands, so no split-off energy is given."]}, "run_times": {"this_property": ["r²SCAN+SOC single point with band energies (24 atoms, 36 k-points, with a search for the band edges over many further k-points): 15 s on 16 vCPUs (AMD EPYC)."]}}